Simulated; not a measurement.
{"formula": "K2PtBr6", "space_group": "Fm-3m", "property": "Bader charges", "method": {"name": "r²SCAN+rVV10, with Bader's analysis of the density", "program": "our DFT code", "known_error": "In our tests on over 100 crystals, our DFT code's and VASP's mean charges of an element differed by 0.01 e in the median, and by about 0.3 e at most, in perchlorates, where our DFT code's match a calculation with all the electrons."}, "notes": ["A Bader charge is not an oxidation state: in a salt it's usually smaller, and in an alloy it also counts how the atoms share the space.", "Our own script averages the atoms' charges, and gives any maximum of the density on a bond between two like atoms of a non-metal or metalloid to those atoms.", "The values leave out spin–orbit coupling.", "The remaining notes are on the crystal's structure and ground state.", "In our tests on compounds of Rh, Ir, Pd, Pt or Au with oxygen or a halogen, the gap in r²SCAN+rVV10 was typically 30 to 50% narrower than HSE06's, which may itself be too wide."], "values": {"mean_charges_e": {"K": 0.88, "Pt": 0.66, "Br": -0.4}, "mean_basin_volumes_Å3": {"K": 22.4, "Pt": 15.9, "Br": 34.5}}, "structure": {"cell": {"a": 10.227}, "sites": [["K", "8c", 0.25, 0.25, 0.25], ["Pt", "4a", 0, 0, 0], ["Br", "24e", 0.2422, 0, 0]], "relaxed_in": "r²SCAN+rVV10", "starting_structure": "a measured one from the Crystallography Open Database"}, "ground_state": {"method": "r²SCAN+rVV10", "program": "our DFT code", "energy_above_hull_meV_per_atom": 0, "magnetic_order": "none"}, "run_times": {"this_property": ["Our DFT code, r²SCAN+rVV10 single point with Bader charges (9 atoms, 5×5×5 k-mesh): 11 s on 4 vCPUs (AMD EPYC)."]}}